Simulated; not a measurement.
{"formula": "VMoS4", "space_group": "P-6m2", "property": "electric field gradients and quadrupole couplings", "method": {"name": "r²SCAN+rVV10", "program": "dft", "known_error": "In our tests on 74 crystals, none a known magnet or with a U, 83 quadrupole couplings lay typically 10% from the measured ones, but small ones can be far off, and in four salts with nearly degenerate d orbitals Fe's Mössbauer splittings were mostly 1.6 to 3 times too large."}, "notes": ["The gradients are for atoms at rest. Vzz is the tensor's principal value of largest size. A coupling is the size of eQVzz/h, for the isotope's tabulated quadrupole moment Q (Stone, IAEA, INDC(NDS)-0833, 2021). A site's number counts its element's sites in the structure's order.", "The gradients are those of the magnetic state, whose order, uneven filling of the orbitals or slight distortion can give a site a gradient or an asymmetry that the structure's symmetry forbids. Where it makes a site's atoms differ, the largest is given. An NQR line leaves out the hyperfine field of that order, which would split it.", "The remaining notes are on the crystal's structure and ground state.", "r²SCAN+rVV10 can give a metal moments that are too large, or that the real one lacks, and can choose the wrong order."], "caution": "Some of these results are doubtful; see the notes after them.", "values": {"sites": {"V": {"Vzz_1e21_V_per_m2": -5.88, "asymmetry": 0.0, "Vzz_axis": "along c", "isotope": "51V", "quadrupole_coupling_size_MHz": 7.4, "highest_NQR_line_MHz": 1.59}, "Mo": {"Vzz_1e21_V_per_m2": -7.71, "asymmetry": 0.0, "isotope": "95Mo", "quadrupole_coupling_size_MHz": 4.1, "highest_NQR_line_MHz": 1.23}, "S1": {"Vzz_1e21_V_per_m2": -5.41, "asymmetry": 0.0, "isotope": "33S", "quadrupole_coupling_size_MHz": 9.08, "highest_NQR_line_MHz": 4.54}, "S2": {"Vzz_1e21_V_per_m2": -5.22, "asymmetry": 0.0, "isotope": "33S", "quadrupole_coupling_size_MHz": 8.77, "highest_NQR_line_MHz": 4.38}}}, "structure": {"cell": {"a": 3.174, "c": 12.288}, "sites": [["V", "1a", 0, 0, 0], ["Mo", "1d", "1/3", "2/3", 0.5], ["S", "2g", 0, 0, 0.3735], ["S", "2h", "1/3", "2/3", 0.1204]], "relaxed_in": "r²SCAN+rVV10", "starting_structure": "a calculated one from the Open Quantum Materials Database"}, "ground_state": {"method": "r²SCAN+rVV10", "program": "dft", "energy_above_hull_meV_per_atom": 7, "magnetic_order": "ferromagnetic", "kind_of_order_is_decided_in_this_method": false}, "notes_on_the_results": {"notes": ["By Löwdin's projections, V's d orbitals hold 3.79 electrons, and dxy + dx²−y² − (dxz + dyz)/2 − dz² is −0.11, with z along the axis of Vzz. These counts move charge from anions to cations, so they compare only between sites with like neighbours, and to about 0.03 electron. A positive imbalance makes Vzz more positive, but uneven p orbitals, which aren't counted, often outweigh it.", "At Mo, S1 and S2, a coarser mesh of k-points may change the gradient by up to a quarter, or by 0.04 × 10²¹ V/m² where it is small.", "The remaining notes are on the crystal's structure and ground state.", "The magnetic order is undecided, since the lowest states are too close to rank with confidence.", "The ground state's bands, in r²SCAN+rVV10, touch or overlap only slightly, and that functional can close a real gap."]}, "run_times": {"this_property": ["r²SCAN+rVV10 single point with electric field gradients, 2 runs (6 atoms, spin-polarised): 19 s (2,400 k-points) and 48 s (4,732 k-points) on 16 vCPUs (AMD EPYC).", "r²SCAN+rVV10 single point (6 atoms, 1,024 k-points, spin-polarised): 61 s on 4 vCPUs (AMD EPYC).", "Together these used 22 vCPU-minutes."]}}